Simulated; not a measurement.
{"formula": "La2CdIn5", "space_group": "I4/mmm", "property": "orbital make-up of the electronic states", "method": {"name": "r²SCAN, with Löwdin's projections of the states", "program": "our DFT code", "known_error": "In our tests on 61 crystals, our DFT code and VASP agreed within 0.05 eV on a centre and 1 point on a share nine times in ten, but another choice of orbitals often changes a share by 10 to 60% of itself, and typically moves a centre by 0.1 eV, or by 0.3 for an early metal's d and 0.7 for a metal's p."}, "notes": ["Our DFT code projects the states on free atoms' orbitals, made orthogonal by Löwdin's method, and our own script averages over energy, so counts and shares are approximate.", "A shell's centre is the mean energy of the middle 80% of its filled states, over all its element's atoms, and its marks are the means around their 10% and 90% points. Its count includes its share of the bonds, so a formally empty shell has one too.", "In our tests against measurement (in arXiv:1505.05245 and arXiv:2007.11150), r²SCAN put the d states of Zn and Cd 1.6 to 3.2 eV too high.", "Energies are from the Fermi level, and states are counted down to −12 eV, or −17 for La 5d, Cd 4d, In 5s and In 5p. A shell may have gaps between its marks, so its centre is a mean and needn't be a level. Weight in a distant band can pull a mark far out, and the centre too.", "Densities of states are of both spins, and are converged to about 5%, except beside narrow peaks and in dips. Those at the Fermi level are averaged over about 0.1 eV, so beside a steep edge they take in its tail.", "The rest of the states lies in shells that aren't named, such as most elements' outer s, or in no orbital, as between the atoms. Most metals' empty p shells aren't projected on, so their neighbours' counts and shares take in part of that weight.", "The d shell of La is wide enough to take in part of the neighbours' states, so its weight in the filled states and at the Fermi level can be too high.", "The f shell of La is empty in the free atom, so its count is mixed in from other states, and its weight in the filled states and at the Fermi level depends much on the projection.", "These states are calculated without spin–orbit coupling, which would split In 5p."], "values": {"filled_shells": {"La 5d": {"electrons_per_atom": 2.6, "centre_eV": -1.93, "lower_mark_eV": -5.5, "upper_mark_eV": -0.4}, "La 4f": {"electrons_per_atom": 0.1, "centre_eV": -1.33, "lower_mark_eV": -4.1, "upper_mark_eV": -0.1}, "Cd 4d": {"electrons_per_atom": 9.9, "centre_eV": -9.0, "lower_mark_eV": -9.0, "upper_mark_eV": -9.0}, "In 5s": {"electrons_per_atom": 1.2, "centre_eV": -5.15, "lower_mark_eV": -7.5, "upper_mark_eV": -2.5}, "In 5p": {"electrons_per_atom": 1.9, "centre_eV": -2.37, "lower_mark_eV": -6.3, "upper_mark_eV": -0.6}}, "states_at_the_fermi_level_per_eV_per_atom": 0.5, "mean_states_per_eV_per_atom_in_ranges_from_the_fermi_level": {"−1.5 to 0 eV": 0.67, "−0.3 to 0 eV": 0.43, "0 to 0.3 eV": 0.51, "0 to 1.5 eV": 0.52}, "shares_at_the_fermi_level_percent": {"In 5p": 39, "La 5d": 38, "In 5s": 10, "La 4f": 6, "the rest": 7}, "states_at_the_fermi_level_per_eV_per_atom_of_its_element": {"La 5d": 0.77, "La 4f": 0.12, "Cd 4d": 0.01, "In 5s": 0.079, "In 5p": 0.31}}, "structure": {"cell": {"a": 6.741, "c": 9.454}, "sites": [["La", "4c", 0, 0.5, 0], ["Cd", "2a", 0, 0, 0], ["In", "2b", 0, 0, 0.5], ["In", "8f", 0.25, 0.25, 0.25]], "relaxed_in": "r²SCAN", "starting_structure": "a calculated one from the Alexandria database"}, "ground_state": {"method": "r²SCAN", "program": "our DFT code", "energy_above_hull_meV_per_atom": 23, "magnetic_order": "none"}, "notes_on_the_results": {"notes": ["Within 1.5 eV of the Fermi level the density of states, per eV and atom and averaged over about 0.1 eV, is highest (1.01) at −1.20 eV. It stays above half of that from −1.48 to −0.48 eV. Within 1.5 eV of the Fermi level it is lowest (0.41) at +0.35 eV."]}, "run_times": {"this_property": ["Our DFT code, r²SCAN single point with density of states (8 atoms, 8×8×8 k-mesh, 14×14×14 k-mesh for the density of states): 52 s on 16 vCPUs (Intel Xeon)."]}}